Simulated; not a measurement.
{"formula": "K2TlAs", "space_group": "P2_1/m", "property": "electric field gradients and quadrupole couplings", "method": {"name": "r²SCAN+rVV10", "program": "dft", "known_error": "In our tests on 74 crystals, 83 quadrupole couplings of various elements lay typically 10% from the measured ones, and within 25% four times in five, though small ones can be far off."}, "notes": ["The gradients are for atoms at rest. Vzz is the tensor's principal value of largest size. A coupling is the size of eQVzz/h, for the isotope's tabulated quadrupole moment Q (Stone, IAEA, INDC(NDS)-0833, 2021). A site's number counts its element's sites in the structure's order.", "Spin–orbit coupling is left out, which can move the gradients at and beside Tl. In our tests it moved some heavy elements' by next to nothing, and Bi's in Bi₂Se₃ by over half.", "We haven't compared a gradient at Tl with measurement, so the known error doesn't cover it.", "The remaining notes are on the crystal's structure and ground state.", "Without spin–orbit coupling, a narrow gap in r²SCAN+rVV10 of a compound of Sb, Te, Hg or Tl can be too wide as well as too narrow."], "structure": {"cell": {"a": 6.92, "b": 4.406, "c": 9.639, "beta": 109.54}, "sites": [["K", "2e", 0.1989, 0.25, 0.4179], ["K", "2e", 0.7465, 0.25, 0.9337], ["Tl", "2e", 0.6387, 0.25, 0.2758], ["As", "2e", 0.1499, 0.25, 0.7848]], "relaxed_in": "r²SCAN+rVV10", "starting_structure": "a calculated one from the Alexandria database"}, "values": {"sites": {"K1": {"Vzz_1e21_V_per_m2": -0.66, "asymmetry": 0.78, "isotope": "39K", "quadrupole_coupling_size_MHz": 0.957, "highest_NQR_line_MHz": 0.525}, "K2": {"Vzz_1e21_V_per_m2": -0.91, "asymmetry": 0.14, "isotope": "39K", "quadrupole_coupling_size_MHz": 1.32, "highest_NQR_line_MHz": 0.663}, "Tl": {"Vzz_1e21_V_per_m2": 68.4, "asymmetry": 0.29}, "As": {"Vzz_1e21_V_per_m2": 4.12, "asymmetry": 0.51, "Vzz_axis": "along b", "isotope": "75As", "quadrupole_coupling_size_MHz": 30.9, "highest_NQR_line_MHz": 16.1}}}, "ground_state": {"method": "r²SCAN+rVV10", "program": "dft", "energy_above_hull_meV_per_atom": 0, "magnetic_order": "none"}, "notes_on_the_results": {"notes": ["By Löwdin's projections, As's p orbital along the axis of Vzz holds 1.25 electrons, and the two across it 1.46 each on average. These counts move charge from anions to cations, so they compare only between sites with like neighbours, and to about 0.03 electron. In our tests such counts followed large changes of a gradient, but not always those of about 10%."]}, "run_times": {"this_property": ["r²SCAN+rVV10 single point with electric field gradients (8 atoms, 140 k-points): 36 s on 4 vCPUs (Intel Xeon).", "r²SCAN+rVV10 single point (8 atoms, 140 k-points): 42 s on 4 vCPUs (Intel Xeon).", "Together these used 5.2 vCPU-minutes."]}}